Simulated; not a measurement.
{"formula": "K3Tm2ScSe6", "space_group": "C2/m", "property": "effective masses", "method": {"name": "r²SCAN+rVV10 without spin–orbit coupling or phonons, as the bare bands' conductivity masses, averaged over each edge's carriers at 300 K", "program": "Our DFT code and BoltzTraP2 26.3.1", "known_error": "We have no test with 4f electrons in the core, and in our tests against HSE06 with spin–orbit coupling, r²SCAN's mean masses were 8% off for the electrons of 12 semiconductors and 13% off for the holes of nine, which were mostly too light."}, "notes": ["A carrier's mass is the harmonic mean over directions.", "The distance to the next band is the least at one k-point, among the states within 0.1 eV of the edge.", "Real 4f levels, which are left out, can lie within the gap, and then take the place of a band edge.", "Coordinates of k are in the reciprocal axes of the conventional cell.", "The remaining notes are on the crystal's structure and ground state.", "Tm is calculated as trivalent, with its 4f electrons held in the core, so their moment and levels are left out. Its PAW file is pslibrary's, regenerated with an added f projector that was set by agreement with VASP.", "Tm's empty 4f level may really lie below the conduction band, and narrow the gap.", "The gap in r²SCAN+rVV10 is usually too narrow, unless a real 4f level lies inside it."], "values": {"electron_mass_mₑ": 0.63, "electron_masses_by_direction_mₑ": {"along b": 0.54, "at 3° from a": 0.56, "at 3° from the normal to the ab plane": 0.94}, "electron_density_of_states_mass_mₑ": 1.6, "effective_density_of_conduction_states_at_300_K_per_cm3": 4.9e+19, "conduction_bottom_at": "zone-boundary point k = (0, 1, 0)", "distance_to_the_next_conduction_band_eV": 0.26, "hole_mass_mₑ": 0.66, "hole_masses_by_direction_mₑ": {"along b": 0.47, "along a": 0.47, "normal to the ab plane": 3.2}, "hole_density_of_states_mass_mₑ": 1.3, "effective_density_of_valence_states_at_300_K_per_cm3": 3.7e+19, "valence_top_at": "Γ", "distance_to_the_next_valence_band_eV": 0.0}, "structure": {"cell": {"a": 7.046, "b": 12.202, "c": 7.892, "beta": 107.33}, "sites": [["K", "2a", 0, 0, 0], ["K", "4g", 0, 0.3314, 0], ["Tm", "4h", 0, 0.1665, 0.5], ["Sc", "2d", 0, 0.5, 0.5], ["Se", "4i", 0.2424, 0, 0.7028], ["Se", "8j", 0.2301, 0.3373, 0.7022]], "relaxed_in": "r²SCAN+rVV10", "starting_structure": "a calculated one from the Alexandria database"}, "ground_state": {"method": "r²SCAN+rVV10", "program": "our DFT code", "energy_above_hull_meV_per_atom": 3, "magnetic_order_without_4f_moments": "none"}, "notes_on_the_results": {"notes": ["Two bands meet at the valence top, to within 5 meV."]}, "run_times": {"this_property": ["Our DFT code, r²SCAN+rVV10 single point with band energies, 6 runs (12 atoms, 30 k-points): from 12 s (bands at 55 k-points) to 43 s (bands at 320 k-points) on 16 vCPUs, summing to 2.6 min.", "BoltzTraP2, band interpolation and Boltzmann transport (12 atoms, 6 bands, 692 irreducible k-points): 27 s on 4 vCPUs (Intel Xeon).", "Together these used 43 vCPU-minutes."]}}